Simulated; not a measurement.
{"formula": "Ca2ZnIn3", "space_group": "Cm", "property": "electric field gradients and quadrupole couplings", "method": {"name": "r²SCAN", "program": "dft", "known_error": "In our tests on 74 crystals, 83 quadrupole couplings of various elements lay typically 10% from the measured ones, and within 25% four times in five, though small ones can be far off."}, "notes": ["The gradients are for atoms at rest. Vzz is the tensor's principal value of largest size. A coupling is the size of eQVzz/h, for the isotope's tabulated quadrupole moment Q (Stone, IAEA, INDC(NDS)-0833, 2021). A site's number counts its element's sites in the structure's order.", "Spin–orbit coupling is left out, which can move the gradients at and beside In. In our tests it moved some heavy elements' by next to nothing, and Bi's in Bi₂Se₃ by over half."], "caution": "Some of these results are doubtful; see the notes after them.", "structure": {"cell": {"a": 11.277, "b": 4.798, "c": 7.682, "beta": 132.73}, "sites": [["Ca", "2a", 0, 0, 0], ["Ca", "2a", 0.08, 0, 0.5789], ["Zn", "2a", 0.3692, 0, 0.5585], ["In", "2a", 0.3772, 0, 0.188], ["In", "2a", 0.685, 0, 0.9716], ["In", "2a", 0.7129, 0, 0.4104]], "relaxed_in": "r²SCAN", "starting_structure": "a calculated one, made by putting other elements into a structure from the Materials Project or the Crystallography Open Database and relaxing it with the learned potential PET-OMat"}, "values": {"sites": {"Ca1": {"Vzz_1e21_V_per_m2": 0.25, "asymmetry": 0.86, "isotope": "43Ca", "quadrupole_coupling_size_MHz": 0.251, "highest_NQR_line_MHz": 0.049}, "Ca2": {"Vzz_1e21_V_per_m2": 0.89, "asymmetry": 0.25, "isotope": "43Ca", "quadrupole_coupling_size_MHz": 0.875, "highest_NQR_line_MHz": 0.186}, "Zn": {"Vzz_1e21_V_per_m2": 2.77, "asymmetry": 0.07, "isotope": "67Zn", "quadrupole_coupling_size_MHz": 8.18, "highest_NQR_line_MHz": 2.45}, "In1": {"Vzz_1e21_V_per_m2": 3.86, "asymmetry": 0.68, "Vzz_axis": "at 79° to its shortest bond (to In)", "isotope": "115In", "quadrupole_coupling_size_MHz": 72.0, "highest_NQR_line_MHz": 11.5}, "In2": {"Vzz_1e21_V_per_m2": 6.9, "asymmetry": 0.48, "Vzz_axis": "at 66° to its shortest bond (to Zn)", "isotope": "115In", "quadrupole_coupling_size_MHz": 129, "highest_NQR_line_MHz": 21.1}, "In3": {"Vzz_1e21_V_per_m2": 11.3, "asymmetry": 0.47, "Vzz_axis": "at 81° to its shortest bond (to Zn)", "isotope": "115In", "quadrupole_coupling_size_MHz": 210, "highest_NQR_line_MHz": 34.4}}}, "ground_state": {"method": "r²SCAN", "program": "dft", "energy_above_hull_meV_per_atom": 22, "magnetic_order": "none"}, "notes_on_the_results": {"notes": ["By Löwdin's projections, In1's p orbital along the axis of Vzz holds 0.84 electrons, and the two across it 0.81 each on average; In2's p orbital along the axis of Vzz holds 0.79 electrons, and the two across it 0.88 each on average; In3's p orbital along the axis of Vzz holds 0.72 electrons, and the two across it 1.00 each on average. These counts move charge from anions to cations, so they compare only between sites with like neighbours, and to about 0.03 electron. In our tests such counts followed large changes of a gradient, but not always those of about 10%.", "At Ca1, Ca2 and Zn, a coarser mesh of k-points may change the gradient by up to a quarter, or by 0.04 × 10²¹ V/m² where it is small.", "Where the asymmetry is near 1, Vzz's sign and axis say little."]}, "run_times": {"this_property": ["r²SCAN single point with electric field gradients, 2 runs (6 atoms): 17 s (1,215 k-points) and 34 s (2,592 k-points) on 16 vCPUs (AMD EPYC).", "r²SCAN single point (6 atoms, 576 k-points): 45 s on 4 vCPUs (AMD EPYC).", "Together these used 17 vCPU-minutes."]}}